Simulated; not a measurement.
{"formula": "Tl2ZrBr4Cl2", "space_group": "C2/m", "property": "relaxed structure and formation energy", "method": {"name": "r²SCAN+rVV10", "program": "our DFT code"}, "notes": ["The values with spin–orbit coupling rest on a further run, with no atom moved. All the others leave it out. In our tests on six compounds, our DFT code and VASP differed by 0.01 eV per atom on average in the coupling's effect on the formation energy.", "The hull is built from a list of measured and predicted phases of these elements, in the same method. Most of those were relaxed by a learned potential and then loosely by DFT, which in a few left the potential's cell as it was.", "In our tests the cohesive energies of 22 transition metals missed by 0.4 eV per atom on average, and a compound carries its elements' errors in proportion.", "Without spin–orbit coupling, which lowers free atoms of Tl, Pb, Bi and Po, the cohesive energy is too high.", "Our list of phases has no other structure of this formula, so none was compared.", "The gap of a halide in r²SCAN+rVV10 is typically 25 to 35% too narrow, by our tests."], "structure": {"cell": {"a": 12.209, "b": 7.398, "c": 7.557, "beta": 127.58}, "sites": [["Tl", "4i", 0.2472, 0, 0.7317], ["Zr", "2a", 0, 0, 0], ["Br", "8j", 0.034, 0.2502, 0.789], ["Cl", "4i", 0.2486, 0, 0.3045]], "relaxed_in": "r²SCAN+rVV10", "before_relaxation": {"source": "a calculated one from the Alexandria database", "space_group": "C2/m", "cell": {"a": 12.959, "b": 7.645, "c": 7.656, "beta": 125.91}, "sites": [["Tl", "4i", 0.2458, 0, 0.7575], ["Zr", "2a", 0, 0, 0], ["Br", "8j", 0.0445, 0.2455, 0.8046], ["Cl", "4i", 0.2281, 0, 0.3071]]}}, "values": {"formation_energy_eV_per_atom": -1.516, "energy_above_hull_meV_per_atom": 0, "cohesive_energy_eV_per_atom": 3.65, "band_gap_eV": 3.01, "gap_is_direct": false, "least_direct_gap_eV": 3.06, "density_g_per_cm3": 5.47, "volume_Å3_per_atom": 30.05, "magnetic_order": "none", "formation_energy_with_spin_orbit_eV_per_atom": -1.472, "band_gap_with_spin_orbit_eV": 2.96, "least_direct_gap_with_spin_orbit_eV": 3.0, "dimensions_of_bonding": 3, "is_polar": false, "nearest_neighbours_Å": {"Zr–Cl": 2.45, "Zr–Br": 2.64, "Tl–Cl": 3.24}, "neighbours": {"Tl": "3 Cl (1 at 3.24 and 2 at 3.71 Å) and 4 Br (2 at 3.43 and 2 at 3.45 Å) [4 more Br at 3.74 to 3.77 Å]", "Zr": "2 Cl at 2.45 Å and 4 Br at 2.64 Å [ZrCl₂Br₄ octahedron]", "Br": "1 Zr at 2.64 Å and 2 Tl at 3.43 and 3.45 Å", "Cl": "1 Zr at 2.45 Å and 3 Tl (1 at 3.24 and 2 at 3.71 Å)"}, "lowest_mixture_of_other_formulas": [{"formula": "Tl2ZrBr6", "space_group": "P2_1/c", "share_of_atoms": 0.667, "formation_energy_eV_per_atom": -1.362, "structure_is_from": "Alexandria"}, {"formula": "Tl2ZrCl6", "space_group": "P2_1/c", "share_of_atoms": 0.333, "formation_energy_eV_per_atom": -1.823, "structure_is_from": "Alexandria"}], "energy_above_that_mixture_meV_per_atom": 0}, "notes_on_the_results": {"notes": ["DFT reaches this structure both by itself and after a learned potential has taken the relaxation's first steps. No distortion of lower symmetry was looked for, except any that an order of spins or orbitals brings, so the crystal may be unstable against one.", "Through its 4 Br and 3 Cl, Tl shares edges with 4 Tl and 3 Zr, and corners with 2 Tl and 1 Zr. Through its 4 Br and 2 Cl, Zr shares edges with 6 Tl, and corners with 2 Tl.", "The formation energy is relative to hcp Tl, ω-Zr (lower in r²SCAN+rVV10 than its usual form), solid Br₂ and Cl₂ molecules.", "No moments survive from a start with parallel spins.", "The band gap is indirect, from a point near k = (1, 0.15, 0) to Γ. The least direct gap lies at Γ. Here k is in the reciprocal axes of the conventional cell."], "on_the_method": {"known_error": "On compounds with a large volume per atom in our tests, it missed measured formation enthalpies by 0.06 eV per atom and volumes by 1.7% on average. Its competing phases and elements may have used any of our builds. Put on one zero, their energies agreed within 0.13 meV per atom in nine of ten, but about one magnetic run in fifty ended in another state."}}, "run_times": {"relaxation_and_ground_state": ["The learned potential PET-MAD, first guess at the structure, which DFT may not use (9 atoms): 12 s on 4 vCPUs (Intel Xeon).", "Our DFT code, r²SCAN+rVV10 single point, 3 runs (9 atoms): from 6 s (24 k-points) to 12 s (36 k-points, spin-polarised) on 4 vCPUs (Intel Xeon), summing to 29 s.", "Our DFT code, r²SCAN+rVV10 relaxation, 2 runs (9 atoms): 9 s (144 k-points, 2 steps) and 10 s (36 k-points, 8 steps) on 16 vCPUs (Intel Xeon).", "Our DFT code, r²SCAN+rVV10 relaxation, 2 runs (9 atoms, 24 k-points, 5 steps): 10 to 11 s each on 4 vCPUs (Intel Xeon).", "Our DFT code, r²SCAN+rVV10 single point with band energies (9 atoms, 36 k-points, bands at 78 k-points): 5 s on 16 vCPUs (AMD EPYC).", "Our DFT code, r²SCAN+rVV10 single point with band energies, 2 runs (9 atoms, 36 k-points): 8 s (bands at 24 k-points) and 8 s (bands at 15 k-points) on 4 vCPUs (Intel Xeon).", "Our DFT code, r²SCAN+rVV10+SOC single point with band energies (9 atoms, 24 k-points, bands at 11 k-points): 8 s on 16 vCPUs (Intel Xeon).", "Together these used 14 vCPU-minutes."]}}